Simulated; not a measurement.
{"formula": "TlAgPaTe3", "space_group": "Cmcm", "property": "effective masses", "method": {"name": "r²SCAN+rVV10 without spin–orbit coupling or phonons, as the bare bands' conductivity masses, averaged over each edge's carriers at 300 K", "program": "The DFT code and BoltzTraP2 26.3.1"}, "notes": ["A carrier's mass is the harmonic mean over directions.", "The distance to the next band is the least at one k-point, among the states within 0.1 eV of the edge.", "The masses are averaged over magnetic domains.", "The moments are held in their order, which a real crystal may have lost at 300 K. Another order, even of nearly the same energy, can halve or double a heavy mass.", "Values are capped at 50 mₑ. A heavier mass is only rough, and the interpolation's noise can make it far too light.", "In reality an actinide's 5f bands are much changed by spin–orbit coupling and by correlation, which are left out, so the figures for any edge that is made of them are only a rough guide.", "The remaining notes are on the crystal's structure and ground state.", "Few compounds of Pa have been made, so a missing competing phase is likelier than usual.", "A partly filled 5f shell has several states in r²SCAN, and a calculation can end in one that is up to 0.1 eV per atom above the lowest, with another gap and another ranking of the magnetic orders.", "With moments on an open 5f shell, the gap in r²SCAN+rVV10 was typically one to two thirds of HSE06's in our tests, both without spin–orbit coupling, which may narrow them.", "With spin–orbit coupling a gap in r²SCAN+rVV10 is usually too narrow, so it needn't be nearer the real one than the gap without.", "r²SCAN+rVV10 can choose the wrong magnetic order, or give one to a crystal that really has none."], "caution": "Some of these results are doubtful; see the notes after them.", "values": {"electron_mass_mₑ": 4.0, "electron_masses_by_direction_mₑ": {"along a": 2.5, "along b": 4.0, "along c": 9.6}, "electron_density_of_states_mass_mₑ": 5.6, "effective_density_of_conduction_states_at_300_K_per_cm3": 3.3e+20, "distance_to_the_next_conduction_band_of_its_spin_eV": 0.0, "hole_mass_mₑ": "over 50", "hole_masses_by_direction_mₑ": {"along a": "over 50", "along c": "over 50", "along b": "over 50"}, "hole_density_of_states_mass_mₑ": 26, "effective_density_of_valence_states_at_300_K_per_cm3": 3.4e+21, "distance_to_the_next_valence_band_of_its_spin_eV": 0.0}, "structure": {"cell": {"a": 4.442, "b": 15.075, "c": 11.472}, "sites": [["Tl", "4c", 0, 0.2428, 0.25], ["Ag", "4c", 0, 0.5356, 0.25], ["Pa", "4a", 0, 0, 0], ["Te", "4c", 0, 0.9205, 0.25], ["Te", "8f", 0, 0.3609, 0.5498]], "relaxed_in": "r²SCAN+rVV10", "starting_structure": "a calculated one from the Open Quantum Materials Database"}, "ground_state": {"method": "r²SCAN+rVV10", "program": "dft", "energy_above_hull_meV_per_atom": 0, "magnetic_order": "antiferromagnetic"}, "notes_on_the_results": {"notes": ["Holes: 87 mₑ along a, 160 along c and 250 along b, with a harmonic mean of 140. Their density-of-states mass, with all bands and valleys, is 26.3 mₑ. At the edge's own wavevector, the next band of its spin lies 0.01 eV lower. Among the states within 0.1 eV of the edge, that vertical distance falls to zero.", "HSE06 puts a band edge in another valley, so the masses may differ from these.", "The gap of these bands, 0.73 eV, is well under HSE06's, 1.89, so their edges may be other states than the real ones, or have other shapes.", "The magnetic cell is twice as large as the crystal's primitive cell. That folds the bands, so the next band can be the same one, brought from another wavevector.", "The remaining notes are on the crystal's structure and ground state.", "The ground state's moments on protactinium are the spins alone, without the orbital moments that spin–orbit coupling brings. The real moments on protactinium, and their order, may be quite different, or they may vanish.", "The ground state's band edges weren't searched for again with spin–orbit coupling, so its gap with that may be too wide."], "on_the_method": {"known_error": "We have no test on magnets or on bands as narrow as its electrons' and holes', whose masses depend strongly on the functional, and whose real carriers often hop as small polarons."}}, "run_times": {"this_property": ["r²SCAN+rVV10 single point with band energies, 6 runs (24 atoms, 60 k-points, spin-polarised): from 90 s (bands at 2 k-points) to 9.3 min (bands at 320 k-points) on 16 vCPUs, summing to 35 min.", "BoltzTraP2, band interpolation and Boltzmann transport (24 atoms, 22 bands, 439 irreducible k-points): 4 s on 4 vCPUs (AMD EPYC).", "Together these used 9.2 vCPU-hours."]}}